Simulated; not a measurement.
{"material": "amorphous Zn₇₁Ga₂₉ oxide", "family": "amorphous oxide semiconductors", "design": {"base": "Zn", "second": "Ga", "second_percent": 29, "third": null, "third_percent": 0, "fourth": null, "fourth_percent": 0}, "nominal_atomic_percent": {"Ga": 13.52, "O": 53.38, "Zn": 33.1}, "method": "One cell of this glass, which learned potentials quenched from the melt and DFT then relaxed. One cell's values scatter about the glass's. Springs kept the hot anions from pairing. So fast a quench leaves more disorder than a real glass has, and the composition may really crystallise or unmix. VASP then calculated the cells in r²SCAN+rVV10 at one k-point, without spin. A cell counts as relaxed if no force is over 0.15 eV/Å. A learned potential proposes how the ions follow a strain or a field, and directions in which it slides are pinned. That can leave one cell's modulus a fifth too high. The moduli are Voigt's averages, an upper bound. Neighbours are counted within 1.32 times the cation's usual distance to its three nearest anions, and their means are over the cations. The mean bond length averages each kind of bond's median. The formation energy is from the elements' crystals and molecules, whose runs had their own cutoff and k-meshes, with no correction. The electrons' responses are plain r²SCAN's. ε∞ is from our DFT code, by perturbation theory on a 3×3×3 mesh, with the cells as VASP had relaxed them. The ions' part of κ is VASP's, with Born charges from a finite field at one k-point. The spectrum is VASP's, of independent electrons on a 3×3×3 mesh, with the empty bands raised by HSE06's shift. Tauc's line is fitted where α is 30,000 to 200,000 per cm, and no gap is given where it ends well below the cells' lowest transitions. The index is at 633 nm, from our DFT code's ε∞, with that spectrum's dispersion.", "check_against_measurements": {"summary": "Against measurements on dense films and bulk glasses of oxides and oxynitrides, this method's mean error, and its root-mean-square error in a change, were: density 1% low and 5% (45 cases); Young's modulus 18% low and 21% (29 cases); index 1% high and 3% (34 cases); dielectric constant κ 3% low and 37% (76 cases); Tauc gap 13% low and 23% (31 cases, and 1 with no value). Over amorphous materials of all sorts, they were 1% high and 2% for 50 bond lengths, and 1% high and 13% for 53 coordination numbers. No formation energy or thermal conductivity was compared. Those cases had ε∞ from VASP's finite field at one k-point, so the index and κ with our DFT code's ε∞ haven't been compared with measurements.", "properties": {"density": {"bar": "met", "least_change_taken_as_resolved": "12%"}, "Young's modulus": {"bar": "missed, with an error in a change of 21% (23% among films), against a bar of 11% and 64% for predicting no change", "least_change_taken_as_resolved": "26%"}, "refractive index": {"bar": "missed, with an error in a change of 4.1% among films, against a bar of 3.5% and 19% for predicting no change", "least_change_taken_as_resolved": "7%"}, "dielectric constant κ": {"bar": "missed, with an error in a change of 37% (45% among films), against a bar of 15% and 90% for predicting no change", "least_change_taken_as_resolved": "57%"}, "mean bond length": {"bar": "missed, with an error in a change of 2.7% among films, against a bar of 2% and 22% for predicting no change", "least_change_taken_as_resolved": "4%"}, "mean coordination number": {"bar": "missed, with an error in a change of 13% (15% among films), against a bar of 10% and 69% for predicting no change", "least_change_taken_as_resolved": "17%"}}}, "atoms_in_the_cell": {"Ga": 14, "O": 55, "Zn": 34}, "density_g_per_cm3": 5.409, "youngs_modulus_gpa": 94.86, "mean_coordination": 4.229, "mean_bond_length_angstrom": 1.956, "formation_energy_ev_per_atom": -1.684, "static_dielectric_constant": 12.176, "refractive_index": 2.04, "bulk_modulus_gpa": 93.627, "shear_modulus_gpa": 35.631, "electronic_dielectric_constant": 3.963, "hse06_gap_between_levels_at_gamma_ev": 2.741, "failures": [], "structure_from_the_learned_potential": {"cubic_cell_side_angstrom": 10.819, "positions_angstrom": {"Ga": [[3.977, 3.651, 7.732], [1.978, 5.625, 7.789], [9.43, 10.781, 7.185], [3.933, 7.166, 6.841], [1.706, 1.409, 6.462], [9.453, 6.077, 3.753], [5.696, 6.342, 1.303], [6.881, 7.723, 7.854], [3.493, 1.603, 1.303], [1.33, 5.426, 2.29], [4.19, 4.371, 3.072], [0.338, 0.463, 9.306], [3.005, 7.39, 4.183], [0.411, 0.538, 1.742]], "O": [[9.847, 9.541, 5.911], [7.802, 0.743, 6.777], [4.16, 9.099, 7.068], [5.341, 0.502, 8.964], [0.029, 2.347, 9.532], [0.217, 5.325, 8.148], [5.308, 6.779, 8.183], [0.591, 3.898, 3.09], [4.757, 7.405, 4.99], [9.767, 4.751, 10.809], [9.976, 1.493, 4.508], [6.871, 8.83, 6.372], [3.803, 3.07, 4.249], [9.577, 10.311, 8.973], [6.833, 5.365, 0.244], [7.451, 10.232, 3.673], [2.553, 4.193, 8.928], [4.826, 0.299, 4.557], [1.84, 10.26, 8.546], [0.126, 6.707, 2.843], [2.933, 5.782, 3.176], [5.643, 2.959, 7.048], [8.692, 4.866, 2.532], [0.877, 7.609, 0.078], [1.151, 3.081, 5.849], [4.189, 3.418, 1.422], [1.633, 4.769, 0.592], [1.841, 10.736, 5.385], [3.24, 1.889, 7.338], [7.022, 2.608, 4.758], [10.739, 9.891, 2.731], [5.89, 7.973, 2.121], [7.923, 6.262, 8.173], [2.977, 8.855, 3.096], [3.473, 5.208, 6.726], [4.15, 6.37, 0.392], [0.098, 1.094, 7.361], [2.064, 1.248, 2.566], [2.587, 7.25, 8.416], [0.807, 10.57, 0.146], [8.142, 7.374, 3.924], [4.636, 0.209, 1.63], [8.848, 7.964, 0.898], [3.934, 9.173, 10.533], [6.799, 2.264, 2.045], [5.81, 5.252, 2.941], [7.384, 10.35, 0.674], [2.879, 1.712, 10.435], [6.928, 9.023, 9.135], [8.928, 3.565, 7.671], [9.894, 1.76, 1.426], [9.581, 5.081, 5.276], [7.499, 2.464, 10.183], [2.205, 7.523, 5.814], [5.132, 3.913, 9.425]], "Zn": [[6.167, 3.41, 0.558], [6.438, 5.305, 9.05], [2.188, 9.248, 6.858], [7.6, 2.796, 6.596], [1.558, 3.111, 10.304], [5.152, 9.445, 5.469], [7.281, 3.745, 3.238], [4.118, 7.492, 9.619], [0.058, 3.191, 7.638], [8.599, 6.062, 0.777], [0.406, 5.93, 10.164], [8.118, 1.28, 0.868], [10.262, 3.344, 4.801], [10.762, 8.308, 1.607], [1.926, 2.796, 3.956], [10.037, 3.629, 1.653], [3.575, 4.644, 10.633], [6.269, 6.993, 3.948], [6.474, 10.399, 7.694], [1.899, 9.016, 10.137], [5.068, 2.089, 5.376], [9.097, 3.351, 9.642], [9.31, 5.477, 7.144], [8.167, 1.007, 4.522], [6.023, 0.631, 2.918], [3.415, 0.588, 8.878], [6.123, 2.227, 8.861], [0.021, 10.499, 4.542], [8.553, 9.258, 10.224], [8.281, 8.959, 5.025], [7.669, 8.998, 2.131], [4.154, 8.984, 1.62], [5.692, 10.18, 10.521], [3.03, 10.673, 3.804]]}}, "structure_relaxed_by_dft": {"cubic_cell_side_angstrom": 10.779, "positions_angstrom": {"Ga": [[3.957, 3.632, 7.699], [1.965, 5.613, 7.702], [9.403, 10.748, 7.157], [3.926, 7.146, 6.809], [1.718, 1.409, 6.433], [9.42, 6.066, 3.735], [5.672, 6.328, 1.311], [6.859, 7.693, 7.838], [3.477, 1.595, 1.282], [1.329, 5.421, 2.269], [4.181, 4.347, 3.067], [0.339, 0.462, 9.285], [2.95, 7.367, 4.165], [0.394, 0.535, 1.749]], "O": [[9.844, 9.476, 5.913], [7.773, 0.75, 6.735], [4.124, 9.077, 7.052], [5.34, 0.497, 8.947], [0.017, 2.337, 9.511], [0.208, 5.317, 8.089], [5.29, 6.735, 8.148], [0.588, 3.888, 3.076], [4.712, 7.401, 4.968], [9.741, 4.741, 10.749], [9.959, 1.486, 4.496], [6.843, 8.798, 6.351], [3.803, 3.027, 4.233], [9.53, 10.277, 8.948], [6.8, 5.348, 0.238], [7.426, 10.194, 3.675], [2.512, 4.172, 8.867], [4.815, 0.3, 4.536], [1.81, 10.203, 8.505], [0.151, 6.711, 2.866], [2.931, 5.758, 3.168], [5.648, 2.978, 7.021], [8.667, 4.857, 2.506], [0.892, 7.544, 0.1], [1.168, 3.1, 5.839], [4.164, 3.407, 1.406], [1.635, 4.741, 0.58], [1.847, 10.691, 5.357], [3.268, 1.857, 7.297], [7.019, 2.612, 4.733], [10.635, 9.855, 2.734], [5.86, 7.969, 2.122], [7.912, 6.241, 8.173], [2.908, 8.828, 3.069], [3.478, 5.187, 6.668], [4.114, 6.368, 0.41], [0.106, 1.105, 7.33], [2.046, 1.245, 2.552], [2.568, 7.22, 8.398], [0.792, 10.495, 0.162], [8.106, 7.363, 3.897], [4.614, 0.189, 1.614], [8.83, 7.93, 0.901], [3.903, 9.156, 10.475], [6.754, 2.253, 2.041], [5.801, 5.24, 2.948], [7.365, 10.305, 0.695], [2.866, 1.682, 10.367], [6.897, 8.982, 9.132], [8.9, 3.556, 7.65], [9.847, 1.76, 1.419], [9.53, 5.062, 5.256], [7.456, 2.452, 10.15], [2.153, 7.472, 5.807], [5.093, 3.903, 9.397]], "Zn": [[6.124, 3.402, 0.555], [6.426, 5.267, 9.015], [2.139, 9.197, 6.829], [7.592, 2.817, 6.556], [1.553, 3.089, 10.279], [5.131, 9.426, 5.457], [7.267, 3.737, 3.212], [4.117, 7.471, 9.58], [0.071, 3.196, 7.623], [8.569, 6.041, 0.758], [0.416, 5.901, 10.079], [8.077, 1.274, 0.881], [10.234, 3.339, 4.779], [10.74, 8.289, 1.605], [1.923, 2.793, 3.944], [10.02, 3.626, 1.621], [3.55, 4.648, 10.571], [6.237, 6.973, 3.952], [6.483, 10.368, 7.689], [1.877, 8.95, 10.081], [5.067, 2.066, 5.378], [9.051, 3.336, 9.614], [9.266, 5.471, 7.109], [8.144, 1.0, 4.509], [6.001, 0.614, 2.901], [3.42, 0.509, 8.839], [6.098, 2.225, 8.819], [0.039, 10.45, 4.536], [8.535, 9.217, 10.203], [8.267, 8.93, 5.017], [7.667, 8.957, 2.143], [4.111, 8.929, 1.606], [5.675, 10.141, 10.515], [3.028, 10.646, 3.771]]}}, "run_times": ["r²SCAN response to a field in our DFT code, 4 runs (103 atoms): 25 to 29 s each on one H100."]}